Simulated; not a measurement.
{"formula": "AuIn2", "space_group": "P2_1/m", "property": "surface energy and work function", "of": {"face": "(0 0 1)", "terminations": ["In, with Au at 0.24 Å beneath it as cut", "In, with Au at 0.25 Å beneath it as cut"]}, "method": {"name": "r²SCAN on a slab", "program": "dft", "known_error": "In our r²SCAN tests, work functions were 0.2 eV too low on average and up to 0.7 (37 faces of 16 crystals), and five elements' mean surface energies within 21% of measurement; compounds' are untested."}, "notes": ["The surface stress is rough: in our test on one face of a metal, it went from 0.8 to 1.9 N/m with the mesh and the thickness.", "The cut breaks 19.1 Au–In (2.74 to 3.20 Å) and 19.1 In–In (3.41 to 3.52 Å) bonds per nm², for the two new faces together.", "The slab's two sides differ, so its energy and stress are their means, and any pair of numbers is in the order of the terminations.", "The slab is bare and stoichiometric. A learned potential (PET-OMat) chose its cut and starting positions, from which r²SCAN relaxed it, with its middle held. A reconstruction may have been missed, and no other thickness was tried.", "The values leave out spin–orbit coupling."], "structure": {"cell": {"a": 7.524, "b": 4.174, "c": 8.59, "beta": 90.62}, "sites": [["Au", "2e", 0.2532, 0.25, 0.3656], ["Au", "2e", 0.758, 0.25, 0.1319], ["In", "2e", 0.3669, 0.25, 0.0629], ["In", "2e", 0.4586, 0.25, 0.662], ["In", "2e", 0.8645, 0.25, 0.4382], ["In", "2e", 0.9577, 0.25, 0.8385]], "relaxed_in": "r²SCAN", "starting_structure": "a calculated one from the Materials Cloud three-dimensional crystals database, as copied in the data set Massive Atomic Diversity", "slab": {"atoms": 24, "thickness_A": 17.2, "surface_cell": {"a": 4.17, "b": 7.52, "gamma": 90.0}}}, "values": {"mean_surface_energy_J_per_m2": 0.55, "work_function_eV": [4.25, 4.25], "mean_tensile_surface_stress_averaged_over_directions_N_per_m": 0.7, "outer_atoms_move_out_from_slab_middle_A": [{"In": 0.02}, {"In": 0.01}]}, "ground_state": {"method": "r²SCAN", "program": "dft", "energy_above_hull_meV_per_atom": 114, "magnetic_order": "none"}, "notes_on_the_results": {"notes": ["Another cut of this face gives 0.62 J/m², as the mean of its two sides.", "The remaining notes are on the crystal's structure and ground state.", "The crystal lies 114 meV per atom above another structure of this formula, a measured one (COD 9009001) in space group Fm-3m."]}, "run_times": {"this_property": ["The learned potential PET-OMat, first guess at the structure, which DFT may not use (12 atoms): 7 s on 4 vCPUs (Intel Xeon).", "The learned potential PET-OMat, screening and relaxations of candidate slabs, 3 runs (at most 112 atoms): from 47 s (1 face) to 5.2 min (15 faces) on 16 vCPUs (Intel Xeon), summing to 6.9 min.", "r²SCAN relaxation in a fixed cell, 5 runs (cell with vacuum): from 50 s (24 atoms, 45 k-points, 5 steps) to 3.2 min (48 atoms, 27 k-points, 4 steps) on 16 vCPUs (Intel Xeon), summing to 9.1 min.", "r²SCAN single point, 9 runs: from 29 s (12 atoms, 832 k-points) to 3.2 min (48 atoms, 52 k-points, cell with vacuum) on 16 vCPUs (Intel Xeon), summing to 13 min.", "Together these used 7.7 vCPU-hours.", "These runs were for 5 cuts of its faces together."]}}